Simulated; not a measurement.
{"formula": "HoIr", "space_group": "Pm-3m", "property": "altermagnetism and spin splitting", "method": {"name": "r²SCAN", "program": "our DFT code", "known_error": "Its classing of a given order agreed with a second analysis for all 137 antiferromagnets in our tests, so it is as sure as the calculated order and structure."}, "notes": ["The values leave out spin–orbit coupling.", "The remaining notes are on the crystal's structure and ground state.", "Ho is calculated as trivalent, with its 4f electrons held in the core, so their moment and levels are left out. Its PAW file is pslibrary's, regenerated with an added f projector that was set by agreement with VASP.", "The ground state's values with spin–orbit coupling are our DFT code's without it, plus the changes that VASP finds in r²SCAN, since our DFT code can't add it with our PAW files that hold 4f electrons in the core."], "caution": "The crystal's structure or ground state is in some doubt; see the notes after the results.", "structure": {"cell": {"a": 3.387}, "sites": [["Ho", "1a", 0, 0, 0], ["Ir", "1b", 0.5, 0.5, 0.5]], "relaxed_in": "r²SCAN", "starting_structure": "a measured one from the Crystallography Open Database"}, "values": {"is_altermagnet_without_4f_moments": false, "largest_spin_moment_within_a_sphere_without_4f_moments_μB": 0.19}, "ground_state": {"method": "r²SCAN", "program": "our DFT code", "energy_above_hull_meV_per_atom": 0, "magnetic_order_without_4f_moments": "antiferromagnetic", "kind_of_order_is_decided_in_this_method": false}, "notes_on_the_results": {"notes": ["In the calculated order, spins are opposed in 1/3 of the Ir–Ir pairs at 3.39 Å and in 2/3 at 4.79 Å. The real crystal's pattern can be another.", "It isn't an altermagnet, since a translation takes one spin's atoms to the other's, which makes the two spins' bands the same at every k-point. None of the orders that were searched is one.", "The class leaves out the moments of the 4f electrons that are held in the core, and so holds only while those have no order of their own. It has no other spins that could order above them, so the real order is theirs, and may be of another class.", "The remaining notes are on the crystal's structure and ground state.", "The magnetic order is undecided, since the lowest states are too close to rank with confidence. DFT often gives a metal weak moments, outside its 4f shells, that the real one lacks, so this one's may not be real.", "In its magnetic order, a distortion strains the crystal by up to 1.0%, which is averaged out in the structure that is given."]}}